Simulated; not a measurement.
{"material": "amorphous Si₈₈Zr₁₂ oxynitride with 72% N", "family": "silicate glasses and oxynitrides", "design": {"base": "Si", "second": "Zr", "second_percent": 12, "third": null, "third_percent": 0, "fourth": null, "fourth_percent": 0, "nitrogen": 72}, "nominal_atomic_percent": {"N": 42.86, "O": 16.67, "Si": 35.62, "Zr": 4.86}, "method": "One cell of this glass, which learned potentials quenched from the melt and DFT then relaxed. One cell's values scatter about the glass's. Springs kept the hot anions from pairing. So fast a quench leaves more disorder than a real glass has, and the composition may really crystallise or unmix. VASP then calculated the cells in r²SCAN+rVV10 at one k-point, without spin. A cell counts as relaxed if no force is over 0.15 eV/Å. A learned potential proposes how the ions follow a strain or a field, and directions in which it slides are pinned. That can leave one cell's modulus a fifth too high. The moduli are Voigt's averages, an upper bound. Neighbours are counted within 1.32 times the cation's usual distance to its three nearest anions, and their means are over the cations. The mean bond length averages each kind of bond's median. The formation energy is from the elements' crystals and molecules, whose runs had their own cutoff and k-meshes, with no correction. The electrons' responses are plain r²SCAN's. The spectrum is of independent electrons on a finer mesh, with the empty bands raised by HSE06's shift. Tauc's line is fitted where α is 30,000 to 200,000 per cm, and no gap is given where it ends well below the cells' lowest transitions. The index is at 633 nm, from ε∞ in a finite field, with that spectrum's dispersion.", "check_against_measurements": {"summary": "Against measurements on dense films and bulk glasses of oxides and oxynitrides, this method's mean error, and its root-mean-square error in a change, were: density 1% low and 5% (45 cases); Young's modulus 18% low and 21% (29 cases); index 1% high and 3% (34 cases); dielectric constant κ 3% low and 37% (76 cases); Tauc gap 13% low and 23% (31 cases, and 1 with no value). Over amorphous materials of all sorts, they were 1% high and 2% for 50 bond lengths, and 1% high and 13% for 53 coordination numbers. No formation energy or thermal conductivity was compared.", "properties": {"density": {"bar": "met", "least_change_taken_as_resolved": "12%"}, "Young's modulus": {"bar": "missed, with an error in a change of 21% (23% among films), against a bar of 11% and 64% for predicting no change", "least_change_taken_as_resolved": "26%"}, "refractive index": {"bar": "missed, with an error in a change of 4.1% among films, against a bar of 3.5% and 19% for predicting no change", "least_change_taken_as_resolved": "7%"}, "dielectric constant κ": {"bar": "missed, with an error in a change of 37% (45% among films), against a bar of 15% and 90% for predicting no change", "least_change_taken_as_resolved": "45%"}, "Tauc gap": {"bar": "missed, with an error in a change of 23%, against a bar of 9% and 39% for predicting no change", "least_change_taken_as_resolved": "26%"}, "mean bond length": {"bar": "missed, with an error in a change of 2.7% among films, against a bar of 2% and 22% for predicting no change", "least_change_taken_as_resolved": "4%"}, "mean coordination number": {"bar": "missed, with an error in a change of 13% (15% among films), against a bar of 10% and 69% for predicting no change", "least_change_taken_as_resolved": "17%"}}}, "atoms_in_the_cell": {"N": 44, "O": 16, "Si": 36, "Zr": 5}, "density_g_per_cm3": 3.328, "youngs_modulus_gpa": 192.436, "mean_coordination": 4.268, "mean_bond_length_angstrom": 1.802, "formation_energy_ev_per_atom": -1.578, "static_dielectric_constant": 9.203, "refractive_index": 2.028, "tauc_gap_ev": 3.805, "bulk_modulus_gpa": 133.422, "shear_modulus_gpa": 76.387, "electronic_dielectric_constant": 3.973, "hse06_gap_between_levels_at_gamma_ev": 3.517, "failures": [], "structure_from_the_learned_potential": {"cubic_cell_side_angstrom": 10.541, "positions_angstrom": {"N": [[2.56, 3.079, 1.215], [4.426, 4.004, 10.037], [0.15, 5.384, 7.448], [4.99, 4.355, 2.322], [6.054, 3.022, 5.915], [1.37, 4.912, 9.877], [6.117, 0.134, 9.645], [6.178, 0.301, 1.986], [4.882, 0.644, 7.488], [2.293, 3.903, 3.923], [8.736, 7.359, 4.281], [2.576, 5.754, 2.237], [4.33, 10.431, 5.012], [3.791, 0.72, 0.285], [8.376, 1.297, 0.088], [7.242, 4.622, 0.764], [7.002, 0.777, 5.584], [9.039, 7.01, 1.247], [1.433, 0.045, 4.734], [8.021, 4.833, 3.3], [4.058, 7.8, 6.128], [10.423, 2.512, 9.144], [1.515, 8.23, 0.43], [8.504, 0.593, 8.193], [8.06, 2.397, 2.6], [9.951, 4.173, 1.087], [0.073, 8.958, 2.633], [3.746, 4.667, 6.166], [6.65, 2.722, 8.659], [5.398, 8.386, 3.639], [3.542, 2.055, 5.55], [0.039, 10.047, 10.001], [5.334, 8.769, 0.961], [0.186, 6.022, 3.081], [8.645, 3.524, 6.672], [5.831, 5.721, 4.669], [2.594, 2.556, 8.876], [9.081, 5.484, 9.473], [2.76, 6.545, 7.834], [8.733, 7.236, 6.887], [6.411, 5.285, 7.159], [4.859, 8.432, 8.702], [9.395, 9.8, 5.982], [1.194, 3.241, 6.517]], "O": [[2.226, 9.103, 8.291], [2.066, 6.282, 5.042], [6.861, 9.229, 7.196], [7.895, 9.113, 2.49], [6.048, 2.355, 0.69], [0.565, 8.126, 5.21], [10.093, 4.751, 4.986], [1.357, 0.489, 1.513], [6.232, 6.623, 2.133], [4.306, 6.63, 0.133], [0.343, 7.35, 8.793], [9.82, 1.666, 5.099], [6.91, 7.056, 9.925], [3.242, 1.243, 2.977], [0.76, 0.804, 7.304], [2.775, 8.537, 3.682]], "Si": [[2.999, 0.82, 4.532], [10.222, 4.084, 6.448], [5.195, 1.241, 5.908], [7.984, 6.095, 0.193], [5.218, 10.468, 0.6], [7.298, 1.476, 1.449], [0.705, 9.613, 1.106], [3.224, 4.099, 2.447], [10.196, 4.043, 9.974], [3.176, 6.253, 6.185], [9.083, 8.05, 2.613], [9.311, 5.728, 3.961], [0.124, 0.485, 5.795], [1.367, 5.91, 8.468], [1.192, 9.045, 4.006], [3.448, 8.114, 7.818], [9.535, 8.143, 5.645], [5.654, 9.878, 8.185], [9.505, 6.401, 8.102], [7.103, 3.626, 7.33], [5.63, 3.954, 0.694], [5.401, 4.587, 5.867], [2.654, 3.452, 5.562], [1.65, 5.487, 3.694], [6.327, 5.328, 3.093], [4.187, 8.838, 4.673], [8.455, 3.895, 1.858], [1.073, 8.793, 9.415], [6.293, 9.195, 2.453], [5.416, 7.661, 10.148], [2.733, 1.368, 1.447], [7.964, 10.455, 6.696], [7.351, 1.321, 9.236], [9.656, 0.91, 9.505], [1.213, 2.26, 7.966], [2.751, 3.728, 10.133]], "Zr": [[6.689, 7.011, 6.147], [8.004, 2.418, 4.789], [4.607, 1.95, 9.173], [0.527, 6.251, 1.094], [4.23, 7.113, 2.086]]}}, "structure_relaxed_by_dft": {"cubic_cell_side_angstrom": 10.53, "positions_angstrom": {"N": [[2.544, 3.079, 1.209], [4.424, 3.995, 10.021], [0.151, 5.382, 7.438], [4.987, 4.348, 2.321], [6.045, 3.013, 5.898], [1.369, 4.907, 9.868], [6.103, 0.142, 9.641], [6.158, 0.303, 1.995], [4.882, 0.643, 7.475], [2.287, 3.898, 3.927], [8.722, 7.346, 4.268], [2.577, 5.746, 2.243], [4.335, 10.424, 4.988], [3.773, 0.716, 0.287], [8.362, 1.297, 0.088], [7.245, 4.61, 0.763], [6.995, 0.772, 5.566], [9.049, 6.998, 1.244], [1.436, 0.042, 4.734], [8.013, 4.801, 3.316], [4.069, 7.795, 6.129], [10.413, 2.518, 9.133], [1.504, 8.226, 0.427], [8.487, 0.605, 8.181], [8.054, 2.381, 2.6], [9.948, 4.164, 1.092], [0.068, 8.96, 2.636], [3.738, 4.655, 6.185], [6.631, 2.727, 8.643], [5.406, 8.355, 3.64], [3.544, 2.053, 5.545], [0.034, 10.046, 9.989], [5.328, 8.753, 0.966], [0.186, 6.024, 3.068], [8.634, 3.528, 6.654], [5.785, 5.726, 4.647], [2.594, 2.556, 8.857], [9.072, 5.475, 9.466], [2.759, 6.547, 7.834], [8.706, 7.219, 6.868], [6.407, 5.293, 7.13], [4.849, 8.429, 8.711], [9.391, 9.781, 5.985], [1.188, 3.232, 6.509]], "O": [[2.221, 9.105, 8.277], [2.075, 6.276, 5.041], [6.845, 9.222, 7.183], [7.89, 9.106, 2.477], [6.04, 2.349, 0.687], [0.563, 8.113, 5.201], [10.111, 4.758, 4.978], [1.345, 0.494, 1.521], [6.269, 6.6, 2.118], [4.307, 6.603, 0.145], [0.335, 7.359, 8.769], [9.802, 1.661, 5.103], [6.911, 7.055, 9.92], [3.249, 1.259, 2.972], [0.753, 0.798, 7.303], [2.776, 8.53, 3.679]], "Si": [[3.0, 0.824, 4.522], [10.212, 4.082, 6.441], [5.191, 1.24, 5.892], [7.984, 6.092, 0.202], [5.202, 10.452, 0.606], [7.285, 1.465, 1.452], [0.696, 9.606, 1.108], [3.213, 4.088, 2.45], [10.184, 4.046, 9.965], [3.179, 6.246, 6.19], [9.077, 8.041, 2.607], [9.306, 5.716, 3.952], [0.129, 0.476, 5.791], [1.365, 5.907, 8.459], [1.194, 9.034, 4.0], [3.446, 8.114, 7.813], [9.519, 8.125, 5.634], [5.643, 9.868, 8.182], [9.483, 6.392, 8.085], [7.09, 3.627, 7.314], [5.629, 3.952, 0.688], [5.385, 4.58, 5.846], [2.647, 3.445, 5.563], [1.641, 5.479, 3.699], [6.327, 5.312, 3.099], [4.194, 8.83, 4.663], [8.455, 3.875, 1.855], [1.064, 8.793, 9.401], [6.284, 9.187, 2.459], [5.41, 7.648, 10.145], [2.721, 1.374, 1.446], [7.961, 10.449, 6.683], [7.335, 1.332, 9.228], [9.642, 0.919, 9.49], [1.206, 2.258, 7.957], [2.747, 3.728, 10.119]], "Zr": [[6.658, 7.025, 6.146], [7.999, 2.416, 4.772], [4.594, 1.944, 9.163], [0.551, 6.246, 1.087], [4.259, 7.066, 2.098]]}}, "run_times": ["melt and quench on the learned potential PET-MAD-S 1.6 (with VASP's single points, to correct its pressure), 6 runs (99 to 101 atoms): 5,635 to 5,895 s each on 4 vCPUs (AMD EPYC).", "r²SCAN+rVV10 relaxation in VASP, 6 runs (99 to 101 atoms): 230 to 672 s each on 16 vCPUs (AMD EPYC, Intel Xeon).", "r²SCAN response to a field in VASP, 4 runs (99 to 101 atoms): 938 to 2,316 s each on 16 vCPUs (AMD EPYC, Intel Xeon).", "r²SCAN+rVV10 force constants in VASP, 4 runs (99 to 101 atoms): 385 to 615 s each on 16 vCPUs (AMD EPYC, Intel Xeon).", "r²SCAN+rVV10 elastic constants in VASP, 6 runs (99 to 101 atoms): 625 to 1,372 s each on 16 vCPUs (AMD EPYC, Intel Xeon).", "HSE06 levels in VASP, 4 runs (99 to 101 atoms): 150 to 172 s each on 16 vCPUs (AMD EPYC).", "r²SCAN optical spectrum in VASP, 4 runs (99 to 101 atoms): 312 to 1,269 s each on 16 vCPUs (AMD EPYC, Intel Xeon)."]}